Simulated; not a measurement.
{"formula": "Li3NiCoMnO6", "space_group": "C2", "property": "the optical frequencies, with the atoms that move in each", "method": {"name": "lattice dynamics at Γ, starting from the crystal as relaxed in LDA", "program": "our DFT code", "run_in": "LDA", "as_run": ["Our DFT code calculated the vibrations at Γ by perturbation theory in LDA, for the relaxed crystal, in its magnetic order and averaged over that order's domains."], "in_general": "The harmonic frequencies at the zone centre of the primitive cell are calculated in the ground state's own method and magnetic order, for a metal or an insulator. They leave out the longitudinal shift, anharmonicity and the rest of the zone, so they can't show that a crystal is stable. Against 15 or more crystals' measurements, r²SCAN's and HSE06's highest frequency was typically 2 or 3% off, more if soft. Our DFT code gives the force constants, or VASP the forces on displaced atoms, from which our own scripts take them. The scripts impose the crystal's symmetry and the acoustic sum rule, and find the modes.", "caveats": ["The real crystal has Ni, Co and Mn mixed on one site. This is an ordered model of it."]}, "notes": ["Our DFT code calculated the vibrations at Γ by perturbation theory in LDA, for the relaxed crystal, in its magnetic order and averaged over that order's domains."], "structure": {"cell": {"a": 4.853, "b": 8.447, "c": 4.884, "beta": 109.43}, "sites": [["Li", "2a", 0, 0, 0], ["Li", "2a", 0, 0.3285, 0], ["Li", "2a", 0, 0.6708, 0], ["Ni", "2b", 0, 0.1643, 0.5], ["Co", "2b", 0, 0.8324, 0.5], ["Mn", "2b", 0, 0.4996, 0.5], ["O", "4c", 0.2268, 0.6659, 0.7275], ["O", "4c", 0.25, 0.4903, 0.2746], ["O", "4c", 0.2476, 0.3404, 0.7228]], "relaxed_in": "LDA", "starting_structure": "a calculated one from the Materials Project"}, "values": {"lowest_optical_vibration_at_Γ_in_cm⁻¹": 190, "highest_vibration_at_Γ_without_the_longitudinal_shift_in_cm⁻¹": 594}, "notes_on_the_results": {"notes": ["Optical vibrations at Γ in cm⁻¹, each with the element that has the largest share of its kinetic energy: 190 (64% Ni), 230 (86% Li), 238 (91% Li), 255 (36% Mn), 259 (53% Ni), 274 (60% Ni), 300 (29% Co), 304 (39% Mn), 330 (79% Li), 342 (76% Li), 354 (89% Li), 379 (51% O), 382 (82% Li), 388 (69% Li), 396 (69% O), 400 (87% O), 405 (60% Li), 436 (52% Li), 455 (85% O), 456 (88% O), 466 (78% O), 480 (89% O), 487 (93% O), 490 (98% O), 509 (71% O), 509 (74% O), 523 (76% O), 532 (89% O), 541 (77% O), 542 (71% O), 547 (45% O), 560 (99% O), 594 (100% O). In a polar crystal these are the transverse frequencies.", "Each element's frequency in cm⁻¹, if one of its atoms moved in every primitive cell, all in step, with the other atoms held, as a root mean square over sites and directions: Li 354, Ni 258, Co 365, Mn 337 and O 465. The root mean square of all the frequencies at Γ, with the three acoustic ones as zero, is 407 cm⁻¹."]}, "run_times": {"this_calculation": ["Our DFT code, LDA DFPT Γ-point phonons with their ground state (24 atoms, 224 k-points, spin-polarised): 76 min on 16 vCPUs (AMD EPYC)."]}}